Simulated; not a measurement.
{"formula": "Y2In3Si2", "space_group": "C2/m", "property": "optical response and colour of a metal", "method": {"name": "r²SCAN", "program": "dft", "known_error": "In our tests on 21 metals, its reflectance near 633 nm missed the measured one by 4 percentage points in the median, but by 19 to 28 in copper, TiN and AuAl₂, and in an earlier test by 38 in VN."}, "notes": ["The spectrum is that of independent particles, without local fields or spin–orbit coupling. The free electrons' damping isn't calculated, but taken as 0.1 eV. The transitions between bands are smeared by 0.1 eV, and their lifetimes, which would smooth peaks and dips, are left out.", "A reflectance is a flat surface's at normal incidence, and the colour is that of its mirror reflection in daylight. They and ε are means over polarisations. The film is free-standing and has that mean ε, and the sunlight is AM1.5G. The sphere is far smaller than the wavelength, and a value for a range is a mean over photon energy.", "The lowest plasmon is taken as the first energy at which ε₁ rises through zero with an ε₂ under 2, or under 5 if that zero is sharp. The strongest peak of energy loss can lie far higher. Over 8 eV ε₁ often grazes zero, so the plasmon can be many eV wide, and another zero could have counted. Its energy hasn't been tested against measurement."], "values": {"unscreened_plasma_energy_of_free_electrons_eV": 4.3, "least_unscreened_plasma_energy_over_polarisations_eV": 3.81, "polarisation_of_plasmon_and_onset": "in the direction in which the crystal conducts best", "lowest_plasmon_eV": 13.41, "interband_onset_eV": null, "reflectance_percent": {"450 nm": 60, "550 nm": 61, "633 nm": 61, "650 nm": 61}, "permittivity_at_633_nm": {"ε1": -2.3, "ε2": 29}, "interband_ε2": {"0.5 eV": 48, "0.75 eV": 46, "1 eV": 45, "1.25 eV": 38, "1.5 eV": 35, "2 eV": 28, "3 eV": 18, "5 eV": 7.3}, "plasmonic_quality_−ε1/ε2_at_633_nm": 0.08, "colour_CIELAB": {"L*": 82, "a*": 0, "b*": 0, "C*": 0}, "sunlight_absorbed_by_an_opaque_piece_percent": 37, "daylight_through_a_10_nm_film_percent": 16, "width_of_hyperbolic_range_eV": 0.0, "absorption_of_a_small_sphere_in_water_um2_per_um3": {"400 to 700 nm": 12, "700 to 1350 nm": 3.9}, "mean_interband_ε2_from_800_to_2500_nm": 42}, "structure": {"cell": {"a": 10.644, "b": 4.254, "c": 7.012, "beta": 100.33}, "sites": [["Y", "4i", 0.3789, 0, 0.67], ["In", "2a", 0, 0, 0], ["In", "4i", 0.3055, 0, 0.1499], ["Si", "4i", 0.092, 0, 0.6177]], "relaxed_in": "r²SCAN", "starting_structure": "a calculated one from the Alexandria database"}, "ground_state": {"method": "r²SCAN", "program": "dft", "energy_above_hull_meV_per_atom": 63, "magnetic_order": "none"}, "notes_on_the_results": {"notes": ["The free electrons' plasma energy is 4.30 eV (4.6 at 48° from a, 4.4 along b and 3.8 at 38° from c). The plasmon is given for light polarised in the direction in which the crystal conducts best. That polarisation's ε₁ first rises through zero at 0.75 eV, but with an ε₂ of 53 that is too damped to count as a plasmon. The lowest zero that is sharp, or has little loss, is the plasmon at 13.41 eV.", "For light polarised in the direction in which the crystal conducts best, the ε₂ of the transitions between bands is already over 1 at 0.3 eV, the lowest energy that is looked at, so no onset is given. A clear window, in which it stays under 1 just above the plasmon, is looked for only where the plasmon lies under 5 eV.", "At 633 nm, depending on the polarisation, the reflectance runs from 58 to 63%, a contrast of 5 points.", "The absorption of a small sphere of it in water has no strong, clear peak between 0.5 and 5 eV, but rises to 66 μm² per μm³ by 5 eV. The sphere's plasmon needs ε₁ near −3.5 and a small ε₂.", "From 0.51 eV to 1.86 eV, ε₁ is negative for one polarisation and positive for another. But to count as hyperbolic it has to be larger in size than ε₂ in both, and no such range is 0.05 eV wide. Within that stretch it comes nearest at 0.71 eV, where ε is −16 + 51i along b and 15 + 49i at 33° from c."]}, "run_times": {"this_property": ["r²SCAN single point with independent-particle optics (7 atoms, 400 k-points, 200-point k-mesh for the optics, 90 bands, k·p interpolation between the k-points): 58 s on 4 vCPUs (AMD EPYC)."]}}